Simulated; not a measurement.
{"formula": "Li3(NH2)2I", "space_group": "Cmc2_1", "property": "Bader charges", "method": {"name": "r²SCAN, with Bader's analysis of the density", "program": "our DFT code", "known_error": "In our tests on over 100 crystals, our DFT code's and VASP's mean charges of an element differed by 0.01 e in the median, and by about 0.3 e at most, in perchlorates, where our DFT code's match a calculation with all the electrons."}, "notes": ["A Bader charge is not an oxidation state: in a salt it's usually smaller, and in an alloy it also counts how the atoms share the space.", "Our own script averages the atoms' charges, and gives any maximum of the density on a bond between two like atoms of a non-metal or metalloid to those atoms.", "The values leave out spin–orbit coupling.", "The remaining notes are on the crystal's structure and ground state.", "The gap in r²SCAN is typically 20 to 30% too narrow, by our tests."], "caution": "The crystal's structure or ground state is in some doubt; see the notes after the results.", "structure": {"cell": {"a": 7.175, "b": 12.222, "c": 11.476}, "sites": [["Li", "4a", 0, 0.0595, 0], ["Li", "4a", 0, 0.1403, 0.1838], ["Li", "8b", 0.1581, 0.0458, 0.7345], ["Li", "8b", 0.2294, 0.3988, 0.0674], ["N", "4a", 0, 0.0365, 0.3487], ["N", "4a", 0, 0.1497, 0.6316], ["N", "8b", 0.2302, 0.0641, 0.1045], ["H", "4a", 0, 0.1732, 0.546], ["H", "4a", 0, 0.2237, 0.6724], ["H", "8b", 0.1105, 0.0865, 0.3669], ["H", "8b", 0.1836, 0.4021, 0.6655], ["H", "8b", 0.2034, 0.4088, 0.5311], ["I", "4a", 0, 0.3084, 0.907], ["I", "4a", 0, 0.35, 0.2855]], "relaxed_in": "r²SCAN", "starting_structure": "a calculated one from the Materials Project"}, "values": {"mean_charges_e": {"Li": 0.89, "N": -1.55, "H": 0.33, "I": -0.86}, "mean_basin_volumes_Å3": {"Li": 3.6, "N": 20.4, "H": 4.9, "I": 54.7}}, "ground_state": {"method": "r²SCAN", "program": "our DFT code", "energy_above_hull_meV_per_atom": 29, "magnetic_order": "none"}, "notes_on_the_results": {"notes": ["The remaining notes are on the crystal's structure and ground state.", "The crystal's relaxation moved far from the starting structure.", "The competing phase LiI in space group P6_3mc has its ions in tetrahedra, and isn't the usual form, which is rock salt."]}, "run_times": {"this_property": ["Our DFT code, r²SCAN single point with Bader charges (40 atoms, 96 k-points): 27 s on 16 vCPUs (Intel Xeon)."]}}